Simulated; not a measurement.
{"formula": "RbNa8Ga3P6", "space_group": "Pnma", "property": "electric field gradients and quadrupole couplings", "method": {"name": "r²SCAN", "program": "dft", "known_error": "In our tests on 74 crystals, 83 quadrupole couplings of various elements lay typically 10% from the measured ones, and within 25% four times in five, though small ones can be far off."}, "notes": ["The gradients are for atoms at rest. Vzz is the tensor's principal value of largest size. A coupling is the size of eQVzz/h, for the isotope's tabulated quadrupole moment Q (Stone, IAEA, INDC(NDS)-0833, 2021). A site's number counts its element's sites in the structure's order.", "The remaining notes are on the crystal's structure and ground state.", "The gap in r²SCAN is typically 20 to 30% too narrow, by our tests."], "caution": "Some of these results are doubtful; see the notes after them.", "values": {"sites": {"Rb": {"Vzz_1e21_V_per_m2": 3.85, "asymmetry": 0.15, "isotope": "87Rb", "quadrupole_coupling_size_MHz": 12.4, "highest_NQR_line_MHz": 6.24}, "Na1": {"Vzz_1e21_V_per_m2": -0.53, "asymmetry": 0.9, "isotope": "23Na", "quadrupole_coupling_size_MHz": 1.34, "highest_NQR_line_MHz": 0.755}, "Na2": {"Vzz_1e21_V_per_m2": 0.3, "asymmetry": 0.77, "isotope": "23Na", "quadrupole_coupling_size_MHz": 0.76, "highest_NQR_line_MHz": 0.415}, "Na3": {"Vzz_1e21_V_per_m2": -0.45, "asymmetry": 0.06, "isotope": "23Na", "quadrupole_coupling_size_MHz": 1.13, "highest_NQR_line_MHz": 0.565}, "Na4": {"Vzz_1e21_V_per_m2": 0.46, "asymmetry": 0.14, "isotope": "23Na", "quadrupole_coupling_size_MHz": 1.16, "highest_NQR_line_MHz": 0.582}, "Na5": {"Vzz_1e21_V_per_m2": -0.43, "asymmetry": 0.69, "isotope": "23Na", "quadrupole_coupling_size_MHz": 1.09, "highest_NQR_line_MHz": 0.584}, "Na6": {"Vzz_1e21_V_per_m2": 0.33, "asymmetry": 0.58, "isotope": "23Na", "quadrupole_coupling_size_MHz": 0.831, "highest_NQR_line_MHz": 0.438}, "Na7": {"Vzz_1e21_V_per_m2": 0.63, "asymmetry": 0.83, "isotope": "23Na", "quadrupole_coupling_size_MHz": 1.59, "highest_NQR_line_MHz": 0.88}, "Na8": {"Vzz_1e21_V_per_m2": 0.61, "asymmetry": 0.79, "isotope": "23Na", "quadrupole_coupling_size_MHz": 1.53, "highest_NQR_line_MHz": 0.839}, "Ga1": {"Vzz_1e21_V_per_m2": 17.0, "asymmetry": 0.29, "Vzz_axis": "along b", "isotope": "69Ga", "quadrupole_coupling_size_MHz": 70.2, "highest_NQR_line_MHz": 35.6}, "Ga2": {"Vzz_1e21_V_per_m2": 17.0, "asymmetry": 0.16, "Vzz_axis": "along b", "isotope": "69Ga", "quadrupole_coupling_size_MHz": 70.2, "highest_NQR_line_MHz": 35.2}, "Ga3": {"Vzz_1e21_V_per_m2": 16.7, "asymmetry": 0.32, "Vzz_axis": "along b", "isotope": "69Ga", "quadrupole_coupling_size_MHz": 68.9, "highest_NQR_line_MHz": 35.0}, "P1": {"Vzz_1e21_V_per_m2": -4.39, "asymmetry": 0.62}, "P2": {"Vzz_1e21_V_per_m2": 2.56, "asymmetry": 0.29}, "P3": {"Vzz_1e21_V_per_m2": 3.18, "asymmetry": 0.37}, "P4": {"Vzz_1e21_V_per_m2": -4.52, "asymmetry": 0.8}, "P5": {"Vzz_1e21_V_per_m2": 5.13, "asymmetry": 0.78}, "P6": {"Vzz_1e21_V_per_m2": 3.64, "asymmetry": 0.05}}}, "structure": {"cell": {"a": 22.242, "b": 4.661, "c": 16.337}, "sites": [["Rb", "4c", 0.0005, 0.25, 0.1921], ["Na", "4c", 0.0404, 0.25, 0.4433], ["Na", "4c", 0.0521, 0.25, 0.9676], ["Na", "4c", 0.0568, 0.25, 0.6492], ["Na", "4c", 0.1807, 0.25, 0.079], ["Na", "4c", 0.1811, 0.25, 0.3075], ["Na", "4c", 0.1915, 0.25, 0.5424], ["Na", "4c", 0.3366, 0.25, 0.2006], ["Na", "4c", 0.3398, 0.25, 0.4192], ["Ga", "4c", 0.2163, 0.25, 0.8092], ["Ga", "4c", 0.3643, 0.25, 0.931], ["Ga", "4c", 0.3727, 0.25, 0.6905], ["P", "4c", 0.1158, 0.25, 0.8081], ["P", "4c", 0.2613, 0.25, 0.9357], ["P", "4c", 0.2681, 0.25, 0.6868], ["P", "4c", 0.4102, 0.25, 0.054], ["P", "4c", 0.4165, 0.25, 0.566], ["P", "4c", 0.4235, 0.25, 0.8154]], "relaxed_in": "r²SCAN", "starting_structure": "a measured one from the Crystallography Open Database"}, "ground_state": {"method": "r²SCAN", "program": "dft", "energy_above_hull_meV_per_atom": 0, "magnetic_order": "none"}, "notes_on_the_results": {"notes": ["By Löwdin's projections, Ga1's p orbital along the axis of Vzz holds 0.68 electrons, and the two across it 0.74 each on average; Ga2's p orbital along the axis of Vzz holds 0.67 electrons, and the two across it 0.73 each on average; Ga3's p orbital along the axis of Vzz holds 0.63 electrons, and the two across it 0.72 each on average. These counts move charge from anions to cations, so they compare only between sites with like neighbours, and to about 0.03 electron. In our tests an imbalance of under 0.2 electron followed the gradient poorly.", "Where the asymmetry is near 1, Vzz's sign and axis say little."]}, "run_times": {"this_property": ["r²SCAN single point with electric field gradients (72 atoms, 28 k-points): 57 s on 16 vCPUs (AMD EPYC).", "r²SCAN single point (72 atoms, 28 k-points): 93 s on 16 vCPUs (AMD EPYC).", "Together these used 40 vCPU-minutes."]}}